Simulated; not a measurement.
{"formula": "Mg2Pd3Ag", "space_group": "Cmmm", "property": "electric field gradients and quadrupole couplings", "method": {"name": "r²SCAN", "program": "our DFT code", "known_error": "In our tests on 74 crystals, 83 quadrupole couplings of various elements lay typically 10% from the measured ones, and within 25% four times in five, though small ones can be far off."}, "notes": ["The gradients are for atoms at rest. Vzz is the tensor's principal value of largest size. A coupling is the size of eQVzz/h, for the isotope's tabulated quadrupole moment Q (Stone, IAEA, INDC(NDS)-0833, 2021). A site's number counts its element's sites in the structure's order."], "caution": "Some of these results are doubtful; see the notes after them.", "structure": {"cell": {"a": 4.228, "b": 12.649, "c": 3.536}, "sites": [["Mg", "4i", 0, 0.3384, 0], ["Pd", "2c", 0.5, 0, 0.5], ["Pd", "4j", 0, 0.1712, 0.5], ["Ag", "2a", 0, 0, 0]], "relaxed_in": "r²SCAN", "starting_structure": "a calculated one from the Alexandria database"}, "values": {"sites": {"Mg": {"Vzz_1e21_V_per_m2": -0.54, "asymmetry": 0.71, "Vzz_axis": "along c", "isotope": "25Mg", "quadrupole_coupling_size_MHz": 2.6, "highest_NQR_line_MHz": 0.721}, "Pd1": {"Vzz_1e21_V_per_m2": -6.47, "asymmetry": 0.22, "isotope": "105Pd", "quadrupole_coupling_size_MHz": 103, "highest_NQR_line_MHz": 30.7}, "Pd2": {"Vzz_1e21_V_per_m2": 6.27, "asymmetry": 0.64, "isotope": "105Pd", "quadrupole_coupling_size_MHz": 100, "highest_NQR_line_MHz": 28.1}, "Ag": {"Vzz_1e21_V_per_m2": 3.26, "asymmetry": 0.72}}}, "ground_state": {"method": "r²SCAN", "program": "our DFT code", "energy_above_hull_meV_per_atom": 0, "magnetic_order": "none"}, "notes_on_the_results": {"notes": ["The gradient at Pd1 and Pd2 is what is left of large parts that cancel. In our repeats of gradients over 0.3 × 10²¹ V/m² that passed our other checks, our DFT code's and VASP's sizes differed by over a quarter at 3 of 36 sites of Pd and 12 of 55 of Pt.", "At Pd1, Pd2 and Ag, a coarser mesh of k-points may change the gradient by up to a quarter, or by 0.04 × 10²¹ V/m² where it is small."]}, "run_times": {"this_property": ["Our DFT code, r²SCAN single point with electric field gradients (6 atoms, 4,200 k-points): 15 s on 16 vCPUs (AMD EPYC).", "Our DFT code, r²SCAN single point with electric field gradients (6 atoms, 1,944 k-points): 27 s on 4 vCPUs (AMD EPYC).", "Together these used 5.8 vCPU-minutes."]}}